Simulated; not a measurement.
{"formula": "SrZrSb2", "space_group": "R-3m", "property": "band gap", "method": {"name": "HSE06, without phonons or spin–orbit coupling, but for the values that name the coupling", "program": "dft", "known_error": "In our tests HSE06 closed several narrow gaps, of up to 0.3 eV, and an optical one of 0.75 eV. A zero can also be false where the real crystal has a lower symmetry."}, "values": {"band_gap_eV": 0.0, "band_gap_with_spin_orbit_eV": 0.0}, "structure": {"cell": {"a": 4.283, "c": 22.653}, "sites": [["Sr", "3a", 0, 0, 0], ["Zr", "3b", 0, 0, 0.5], ["Sb", "6c", 0, 0, 0.2384]], "relaxed_in": "r²SCAN+rVV10", "starting_structure": "a calculated one from the Alexandria database"}, "ground_state": {"method": "r²SCAN+rVV10", "program": "dft", "energy_above_hull_meV_per_atom": 0, "band_gap_eV": 0.0, "band_gap_with_spin_orbit_eV": 0.0, "magnetic_order": "none"}, "notes_on_the_results": {"notes": ["When HSE06 is made self-consistent with spin–orbit coupling, there is still no gap."]}, "run_times": {"this_property": ["HSE06 single point with band energies (4 atoms, 196 k-points, bands at 3 k-points): 18 s on 16 vCPUs (AMD EPYC).", "r²SCAN+SOC single point with band energies (4 atoms, 256 k-points, with a search for the band edges over many further k-points): 7 s on 16 vCPUs (AMD EPYC).", "HSE06+SOC single point with band energies (4 atoms, 196 k-points, bands at 2 k-points): 1.7 min on 16 vCPUs (AMD EPYC).", "r²SCAN single point, 2 runs (4 atoms): 5 s (81 k-points) and 19 s (2,048 k-points) on 4 vCPUs (AMD EPYC).", "r²SCAN single point with band energies (4 atoms, 400 k-points, bands at 229 k-points): 13 s on 4 vCPUs (AMD EPYC).", "Together these used 36 vCPU-minutes."]}}